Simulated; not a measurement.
{"formula": "In4AsP3", "space_group": "P-43m", "property": "core-level shift in X-ray photoemission", "of": {"line": "P 2p", "reference": "CoP, in space group 62"}, "method": {"name": "r²SCAN without spin–orbit coupling, with a core electron taken out of one atom in a supercell of 32 atoms, and the valence electrons relaxed (ΔSCF). Our own script subtracts the reference crystal's result", "program": "VASP 6.6.1, with our DFT code and pydefect 0.10.1 for a charged supercell's images", "known_error": "In our tests on 31 lines of mostly covalent crystals with a gap and no oxygen or halogen, it missed the measured shifts by 0.3 eV on average, usually too high, and by about 0.9 in diamond, AlN and ZnS, while in ionic oxides most shifts were about 1 eV too high."}, "notes": ["The hole leaves the supercell charged. The screening part includes a correction of +0.22 eV for its periodic images, with the electrons' permittivity of 10.3 that our DFT code gives in r²SCAN.", "Counted from the valence band's top, as the known error's measurements of such crystals are too, a shift tells as much of that top as of the atom's charge. Counted from the Fermi level, as most spectra are, the line would lie higher by up to that top's real distance from the conduction band. The top is r²SCAN's, whose error differs between kinds of state, so a small shift between two crystals with unlike tops may be the functional's.", "A positive shift is a higher binding energy than the reference's. The initial-state part is from the level's depth in the ground state, and the screening part is positive where the hole is screened less well than in the reference. Satellites, vibrations and surfaces are left out.", "The level's depth is from the crystal's own cell, and the screening part from two runs of the supercell with the same settings, with the hole and without. There the hole's atom is a species of its own, and the others may have softer PAW files.", "The reference was calculated at its measured structure."], "caution": "The crystal's structure or ground state is in some doubt; see the notes after the results.", "structure": {"cell": {"a": 5.934}, "sites": [["In", "4e", 0.2539, 0.2539, 0.2539], ["As", "1a", 0, 0, 0], ["P", "3c", 0, 0.5, 0.5]], "relaxed_in": "r²SCAN+rVV10", "starting_structure": "an ordered model of a disordered alloy, made by putting other elements into a structure from the Materials Project or the Crystallography Open Database and relaxing it with the learned potential PET-OMat"}, "values": {"binding_energy_from_the_valence_band_top_eV": 127.68, "binding_energy_shift_eV": -1.82, "initial_state_part_eV": -2.09, "screening_part_eV": 0.28, "counted_from": "the valence band's top", "reference_counted_from": "the Fermi level"}, "ground_state": {"method": "r²SCAN+rVV10", "program": "our DFT code", "energy_above_hull_meV_per_atom": 4, "magnetic_order": "none"}, "notes_on_the_results": {"notes": ["The remaining notes are on the crystal's structure and ground state.", "At its size, the gap in r²SCAN+rVV10 is typically 20 to 40% too narrow, by our tests, and can be under half the real one."]}, "run_times": {"this_property": ["Our DFT code, r²SCAN DFPT permittivity and Born charges with their ground state (8 atoms, 256 k-points, 256-point k-mesh for the density and further k-points of its own for the field's response): 18 s on 16 vCPUs (AMD EPYC).", "pydefect, image-charge correction: 2 s on 4 vCPUs (AMD EPYC).", "Its runs, timed or not, include those on its reference."]}}